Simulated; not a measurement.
{"what": "Modifying a surface, as before an etch: added HF, on hydroxylated wurtzite ZnO(0001), with 5.6 bridging OH per nm²", "coverage": "1 HF molecule in the cell, which is 0.9 per nm², or 1/12 for each (1×1) cell of the unreconstructed face", "series": "The coverage changes, through 1, 2, 4, 6 and 8 in the cell.", "method": "Plane-wave PAW DFT in our DFT code, with a smooth cutoff centred on 570 eV, a Γ-centred 2×2 mesh, a dipole correction, and Gaussian smearing of 0.02 eV, extrapolated to zero. Slabs and gases were relaxed in r²SCAN+rVV10. RPBE, rev-vdW-DF2 and HSE06 are single points on the r²SCAN+rVV10 structures and lattice, and of those only rev-vdW-DF2 has dispersion. The cell keeps the untreated lattice, so a modified layer can be strained. Energies have no zero-point, thermal or spin–orbit terms, and none is a barrier. Each slab's energy had a search for lower electronic states, spin-polarised ones included (a lighter one in HSE06). Each gas is the lowest of a few shapes, in each functional's own lowest spin, which needn't be the measured ground state.", "starting_surface": "Zn₄₈H₁₂O₅₄, over 108.1 Å². The slab was cut from the bulk crystal, with 4 bilayers, of which the lowest 2 are held. It has one OH for every two top Zn, at places that were sought with the learned potential PET-MAD and ranked in r²SCAN+rVV10. Its back has H on half of the O, which fills its bands. The slab is undoped, so the field of the crystal's spontaneous polarisation isn't screened by carriers.", "search": "Basin hopping with short anneals, on the learned potentials PET-MAD-XS and PET-MAD-S (1.6), which have no spin, tried 4,172 structures, with the added atoms on the surface, in its bonds and beneath it. The lowest structures with other added elements were also tried here, first on a learned potential. The surface's own atoms could move, but none was added or lost. A structure didn't count if a molecule had come off (but for a hydride that hydrogen bonds hold), if two like added atoms had bonded, if one lay among the held atoms, or if it stood over 6 Å above the starting top. DFT calculated 16 of them and relaxed 16, with PET-MAD-S choosing the optimiser's steps. The lowest in this cell needn't be the real surface's form, nor one that it can reach.", "known_errors": "This surface's values haven't been checked against measurements. On elemental metals, r²SCAN+rVV10 overbound 14 measured adatoms by a mean 12% of their bonds (0.41 eV), and RPBE erred by 5%. Against nine measured enthalpies of reactions among main-group gases, the bare electronic energies were off by a mean 2% (0.16 eV) in r²SCAN+rVV10, 8% in RPBE, 5% in rev-vdW-DF2 and 2% in HSE06. Against four of tungsten's fluorides, which also lack spin–orbit coupling, r²SCAN+rVV10 overbound by a mean 7% (0.9 eV). Removal energies haven't been checked against measurements, and aren't etch rates. They can jump by several eV between coverages, with how well the hole heals. Of about 1,600 whose remaining atoms another calculation also reached, a fifth were over 10% lower with the rest in its lowest known form. RPBE's removal energies can be far below the others'. In one test each on Si, TiN and HfO₂, relaxing the slabs in RPBE at its own volume raised them by 1, 5 and 19% (up to 0.65 eV), which closed under a fifth of that difference. A second search, twice as hard and from another seed, ended over 0.05 eV a cell above or below the first in 3 of 78 plain overlayers, and in 33 of 76 rebuilt layers. Those 33 differed by a median 3% of the mean reaction energy (0.04 eV), and four by over 10%. On the same structures and one k-point, VASP differed from our DFT code by a mean 0.7% in both 173 reaction energies (0.01 eV) and 100 removal energies (0.03 eV). Lower structures can still have been missed. A rebuilt layer's shift of levels depends on the structure that its search ended in, which all the methods share. In 76 such layers a second search moved it by a mean 22% (0.24 eV) in r²SCAN+rVV10, and by up to 2 eV, with a change of sign. It moved 78 plain overlayers' shifts by a mean 4%, and seven of those by 0.05 to 0.5 eV.", "lowest_structure_in_r²SCAN+rVV10": "Back bonds broken in the cell: 7 (7 of them to the starting surface's bridging OH, NHₓ or F). Added atoms that lie beneath a neighbour, other than H on N, O or a halogen: 0. Still whole: 0 of the 1 HF. New bonds among the surface's own atoms: 2 Zn–O. Formed, and still on the surface: 1 H₂O (1 bonded to an atom of the surface).", "reaction_energies_eV (negative is downhill)": [{"reaction": "HF(g) → HF(surface, split or whole)", "mean_from_the_starting_surface": {"r²SCAN+rVV10": -1.78, "RPBE": -1.38, "rev-vdW-DF2": -1.63, "HSE06": -1.66}, "methods_on_its_sign": "they agree"}], "taking_off_an_atom": {"about": "The energy to take one atom of the surface into the gas, alone or with ligands from within 5 Å. PET-MAD-S ranked up to 12 unlike atoms that have enough within that reach, mostly with only their own and the nearest others, and DFT relaxed what the easiest of those left behind. That had no further search, so each value is an upper bound on its reaction's energy in this cell. A lone atom was taken from a modified site. Bonds and moves are net changes, since a like atom can drop into the hole. Only these products were tried.", "from_this_surface": [{"leaves_as": "H₂O(g)", "its_unpaired_electrons_in_r²SCAN+rVV10": 0, "energy_eV": {"r²SCAN+rVV10": 1.34, "RPBE": 0.88, "rev-vdW-DF2": 1.25, "HSE06": 1.18}, "methods_on_the_sign": "they agree", "bonds_cut": {"Zn–O": 1}, "net_bonds_gained_by_the_rest": {"Zn–O": 2}, "its_ligands": "It had 2 of its 2 ligands already.", "atoms_tried": 12, "largest_move_of_the_rest_Å": 1.69}]}, "the_modified_layer": {"about": "All in r²SCAN+rVV10, as means over each group. For the surface's own atoms, two numbers are the values before and after the modification. Bonds are judged by distance. A back bond joins two of the starting surface's atoms, other than H and terminal groups, and counts as broken once it's 25% longer or another atom has gone into it. ICOHP (more negative for a stronger covalent bond, and not a bond energy) and the bond order ICOBI come from our DFT code's own, still provisional projection, and compare only between bonds of the same elements. Bader's charges are left out where their basins are in doubt. Löwdin's depend on the projection, and show only trends.", "added_atoms": [{"atoms": "1 F, bonded to 3 Zn", "height_over_those_Å": 1.23, "Bader_charge_e": -0.8, "Löwdin_charge_e": -0.74, "F–Zn": {"length_Å": 2.166, "range_Å": [2.09, 2.23], "ICOHP_eV": -0.97, "ICOBI": 0.12}}, {"atoms": "1 H, bonded to 1 O", "height_over_those_Å": 0.08, "Bader_charge_e": 0.62, "Löwdin_charge_e": 0.39, "H–O": {"length_Å": 0.985, "ICOHP_eV": -9.05, "ICOBI": 0.72}}], "lowest_and_highest_added_atom_over_the_starting_top_Å": [-0.97, -0.27], "mean_distance_to_the_nearest_like_added_atom_Å": {"H": 11.17, "F": 11.17}, "the_surface's_atoms": [{"atoms": "1 O, bonded to 1 H of the added atoms", "rise_Å": 0.6, "Bader_charge_e": [-1.25, -1.27], "change_of_Löwdin_charge_e": 0.2, "back_bonds_an_atom": {"before": 3.0, "kept": 1.0, "broken": 2.0}, "kept_back_bonds": {"to": "Zn", "length_Å": [2.089, 2.019], "ICOHP_eV": [-1.6, -1.77], "ICOBI": [0.216, 0.219]}}, {"atoms": "3 Zn, bonded to 1 F of the added atoms", "rise_Å": -0.03, "Bader_charge_e": [1.32, 1.34], "change_of_Löwdin_charge_e": 0.01, "back_bonds_an_atom": {"before": 4.7, "kept": 3.7, "broken": 1.0}, "kept_back_bonds": {"to": "O", "length_Å": [2.026, 2.02], "ICOHP_eV": [-1.81, -1.82], "ICOBI": [0.237, 0.238]}}], "broken_back_bonds_in_the_cell": 7}, "levels_eV": {"about": "The edges are the highest filled and lowest empty levels on the mesh, from the vacuum over the top face. The whole slab's are often states of its untreated back. They are a thin slab's, which may be surface states, and aren't the bulk's ionisation energy or electron affinity.", "edges": {"r²SCAN+rVV10": {"before": {"whole_slab": [-4.23, -2.66]}, "after": {"whole_slab": [-5.22, -3.58]}}, "HSE06": {"before": {"whole_slab": [-5.0, -2.15]}, "after": {"whole_slab": [-6.05, -3.12]}}}, "rise_of_the_vacuum_level_over_the_held_atoms'_potential": {"r²SCAN+rVV10": 0.98, "RPBE": 0.94, "rev-vdW-DF2": 0.93, "HSE06": 1.05}}, "other_structures": {"others_that_r²SCAN+rVV10_relaxed_to_within_0.01_to_0.2_eV_a_cell": 8, "some_with_other_sites_or_bonds (which needn't be the next lowest)": [{"r²SCAN+rVV10_energy_above_this_one_eV_a_cell": 0.02, "added_atoms": "1 F bonded to 2 Zn; 1 H bonded to 1 O. Broken bonds of the surface's own: 6. New ones: 2."}]}, "structure": {"about": "Relaxed in r²SCAN+rVV10, in Cartesian Å, and without its 78 deepest atoms.", "cell": [[11.174, 0.0, 0.0], [-5.587, 9.677, 0.0], [0.0, 0.0, 31.0]], "added": ["H 4.41 2.25 13.39", "F 5.55 9.52 12.69"], "others": ["H 6.45 4.98 14.07", "H -0.27 6.32 13.65", "H -0.38 3.03 13.64", "H 3.05 7.81 13.61", "H 5.43 0.08 13.54", "H 4.75 3.83 13.46", "O 5.82 4.90 13.35", "O 4.00 3.14 13.30", "O 5.11 0.69 12.87", "O -0.21 6.39 12.69", "O -0.31 3.11 12.69", "O 2.83 7.87 12.68", "Zn 0.92 7.85 11.55", "Zn 0.66 1.56 11.55", "Zn 6.42 4.86 11.53", "Zn 0.62 4.73 11.53", "Zn 3.67 9.42 11.49", "Zn 6.34 1.48 11.38", "Zn 3.59 6.47 11.35", "Zn 3.83 0.11 11.35", "Zn 9.28 3.10 11.35", "Zn -1.80 6.47 11.35", "Zn -4.73 8.20 11.34", "Zn 3.58 3.27 11.33", "O 7.35 3.15 10.99", "O -3.74 6.51 10.98", "O 1.93 0.09 10.89", "O 1.70 3.17 10.87", "O 1.76 9.57 10.86", "O 4.56 4.88 10.79", "O 1.73 6.22 10.75", "O -0.94 8.12 10.75", "O 10.02 1.41 10.71", "O -1.17 4.77 10.64", "O 4.67 7.93 10.63", "O 4.56 1.76 10.59"]}, "run_times": ["r²SCAN+rVV10 relaxation of the starting surface in our DFT code, with other functionals' single points (114 atoms): 723 s on 16 vCPUs (AMD EPYC).", "r²SCAN+rVV10 relaxations of a gas in our DFT code, with other functionals' single points, 2 runs (2 to 3 atoms): 800 to 1,851 s each on 8 vCPUs (AMD EPYC).", "r²SCAN+rVV10 relaxations with the treatment undone, in our DFT code (114 atoms): 137 s on 16 vCPUs (AMD EPYC).", "HSE06 single points in our DFT code, from r²SCAN+rVV10's states, 2 runs (114 to 116 atoms): 49 to 56 s each on one H200.", "basin hopping on the learned potentials PET-MAD-XS and PET-MAD-S (1.6), 2 runs (116 atoms): 1,114 to 1,147 s each on 16 vCPUs (Intel Xeon).", "r²SCAN+rVV10 relaxations of a coverage's candidates in our DFT code, with other functionals' single points (116 atoms): 2,103 s on 16 vCPUs (AMD EPYC).", "relaxations with a learned potential, and not DFT (116 atoms): 2 s on one shared H100.", "r²SCAN+rVV10 relaxations of the surfaces that products leave behind, in our DFT code, with other functionals' single points (113 atoms): 956 s on 16 vCPUs (Intel Xeon)."]}